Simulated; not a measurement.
{"material": "amorphous W₃₇Al₂₄B₂₁Hf₁₈", "family": "amorphous metals", "design": {"base": "W", "second": "Al", "second_percent": 24, "third": "B", "third_percent": 21, "fourth": "Hf", "fourth_percent": 18}, "nominal_atomic_percent": {"Al": 24.0, "B": 21.0, "Hf": 18.0, "W": 37.0}, "method": "One cell of this glass, which learned potentials quenched from the melt and DFT then relaxed. One cell's values scatter about the glass's. So fast a quench leaves more disorder than a real glass has, and the composition may really crystallise or unmix. VASP then calculated the cells in r²SCAN at one k-point, without spin. A cell counts as relaxed if no force is over 0.15 eV/Å. For the moduli, our DFT code relaxed the atoms of this cell further, to a tolerance of 0.01 eV/Å, in r²SCAN at one k-point, at VASP's volume and with spin treated as in VASP. No atom moved by more than 0.02 Å. Our DFT code then relaxed the atoms again under each of six strains, at ±1%. A cell gives no moduli if an atom then moves by over 0.15 Å. One k-point is coarse for a metal, so a finer mesh could move the moduli either way. The moduli are Voigt's averages, an upper bound. Neighbours are counted within the mean of their solid-angle shells (but within 0.4 Å of the sum of their covalent radii for a pair of B or P with B, Si, P or Ge), and their means are over the atoms. The mean bond length averages each kind of bond's median. The formation energy is from the elements' crystals and molecules, whose runs had their own cutoff and k-meshes, with no correction.", "check_against_measurements": {"summary": "Against measurements on amorphous metals, this method's mean error, and its root-mean-square error in a change, were: density 3% high and 9% (31 cases); Young's modulus 9% low and 17% (58 cases, and 2 with no value). Over amorphous materials of all sorts, they were 1% high and 2% for 50 bond lengths, and 1% high and 13% for 53 coordination numbers. No formation energy or thermal conductivity was compared. Magnetisations were compared almost only for alloys rich in Fe, Co and Ni. The spins start parallel, so a dilute alloy can keep a moment here and really be no ferromagnet, as Co₄₅Y₅₅ did, with 0.12 T. Moduli for which DFT relaxed the atoms under strain, as here, weren't compared with measurements. In those that were, a learned potential proposed how the atoms shift, which relaxes them less fully, and so gives stiffer values. So this record's method is probably further below measured moduli, on average, than that comparison shows.", "properties": {"density": {"bar": "missed, with an error in a change of 9%, against a bar of 5.5% and 80% for predicting no change", "least_change_taken_as_resolved": "10%"}, "Young's modulus": {"bar": "unchecked", "least_change_taken_as_resolved": "22%"}}}, "atoms_in_the_cell": {"Al": 25, "B": 21, "Hf": 18, "W": 38}, "density_g_per_cm3": 12.212, "youngs_modulus_gpa": 166.101, "mean_coordination": 11.824, "mean_bond_length_angstrom": 2.755, "formation_energy_ev_per_atom": -0.035, "bulk_modulus_gpa": 180.474, "shear_modulus_gpa": 61.674, "failures": [], "structure_from_the_learned_potential": {"cubic_cell_side_angstrom": 11.519, "positions_angstrom": {"Al": [[9.533, 10.359, 5.497], [8.138, 1.39, 5.439], [7.385, 6.834, 3.15], [11.322, 7.239, 3.044], [8.664, 3.185, 3.46], [10.251, 8.166, 0.795], [0.569, 11.46, 10.513], [4.726, 0.923, 1.908], [11.124, 1.319, 3.695], [0.367, 9.865, 3.972], [1.849, 7.807, 4.628], [9.86, 11.264, 8.104], [4.138, 9.77, 2.849], [4.384, 5.73, 8.86], [4.802, 10.177, 8.556], [0.04, 8.922, 8.603], [5.819, 2.993, 9.254], [10.628, 4.004, 11.347], [6.813, 9.09, 2.282], [11.214, 3.942, 2.47], [2.194, 10.723, 8.734], [6.119, 2.548, 3.339], [5.708, 5.417, 11.159], [6.26, 9.09, 4.745], [1.959, 0.659, 4.951]], "B": [[3.349, 2.181, 0.764], [9.778, 10.744, 3.006], [1.435, 8.198, 6.808], [1.095, 3.636, 7.344], [1.04, 7.013, 9.95], [4.601, 4.704, 6.327], [3.505, 8.853, 0.344], [3.103, 6.382, 2.118], [7.029, 0.709, 0.67], [9.803, 0.564, 2.027], [0.575, 2.633, 10.522], [0.7, 6.817, 7.983], [3.95, 5.177, 4.597], [1.957, 2.384, 6.5], [3.46, 9.894, 10.472], [5.73, 0.957, 8.137], [1.302, 0.212, 2.623], [6.693, 9.052, 8.763], [2.018, 1.753, 11.098], [8.794, 4.932, 8.173], [7.666, 8.92, 10.257]], "Hf": [[3.463, 9.621, 5.945], [7.318, 11.439, 9.799], [3.049, 6.39, 11.236], [5.426, 7.596, 7.035], [4.993, 0.447, 4.728], [4.262, 4.322, 2.092], [10.194, 6.545, 9.701], [10.844, 7.821, 5.912], [6.322, 4.904, 4.686], [8.159, 6.936, 6.117], [2.356, 5.798, 6.462], [7.562, 0.059, 3.088], [6.948, 10.757, 6.836], [2.821, 8.042, 8.687], [4.09, 0.93, 10.129], [5.568, 10.286, 0.287], [10.97, 1.684, 6.569], [8.152, 2.182, 8.149]], "W": [[0.133, 1.572, 1.057], [7.329, 6.759, 9.168], [1.322, 4.913, 9.303], [1.242, 8.961, 11.039], [6.602, 4.798, 7.54], [1.849, 5.339, 3.512], [0.591, 3.583, 5.003], [9.87, 9.879, 10.363], [3.613, 3.649, 10.532], [9.73, 5.456, 4.235], [3.524, 3.426, 7.832], [8.797, 8.855, 8.142], [3.525, 3.108, 4.985], [11.401, 10.444, 1.501], [7.077, 4.617, 1.758], [4.305, 7.189, 3.99], [2.045, 8.28, 1.997], [9.444, 5.718, 1.386], [8.712, 2.187, 0.967], [0.732, 10.421, 6.545], [1.534, 1.789, 8.749], [2.616, 11.251, 0.851], [0.51, 6.195, 0.676], [5.028, 7.377, 1.492], [8.855, 3.866, 6.094], [1.685, 3.89, 0.7], [7.612, 7.392, 0.398], [8.134, 4.398, 10.432], [5.23, 8.011, 10.243], [10.575, 3.516, 8.777], [3.62, 0.791, 7.084], [2.159, 2.222, 2.82], [9.182, 8.729, 3.274], [8.56, 10.509, 0.85], [5.851, 2.542, 6.405], [9.984, 1.436, 10.319], [6.034, 2.709, 0.299], [10.937, 5.189, 6.936]]}}, "structure_relaxed_by_dft": {"cubic_cell_side_angstrom": 11.471, "positions_angstrom": {"Al": [[9.308, 10.102, 5.441], [8.32, 1.33, 5.559], [7.262, 6.848, 3.108], [11.239, 7.097, 3.034], [8.63, 3.067, 3.457], [10.211, 8.212, 0.722], [0.814, 0.028, 10.597], [4.911, 0.884, 1.792], [10.914, 1.209, 3.739], [0.293, 9.816, 4.004], [1.862, 7.761, 4.577], [9.573, 11.278, 7.877], [4.097, 9.648, 2.815], [4.331, 5.742, 8.752], [4.789, 10.163, 8.554], [0.044, 8.734, 8.544], [5.765, 2.941, 9.191], [10.583, 3.942, 11.366], [6.775, 9.107, 2.283], [11.117, 3.971, 2.514], [2.156, 10.698, 8.63], [6.075, 2.531, 3.368], [5.685, 5.387, 11.068], [6.133, 9.156, 4.711], [1.837, 0.671, 4.994]], "B": [[3.466, 2.188, 0.807], [9.731, 10.636, 2.959], [1.417, 8.118, 6.757], [1.119, 3.633, 7.318], [1.035, 6.997, 9.889], [4.614, 4.605, 6.263], [3.442, 8.854, 0.361], [3.049, 6.286, 2.049], [6.93, 0.659, 0.681], [9.735, 0.484, 1.965], [0.647, 2.726, 10.522], [0.724, 6.749, 7.864], [3.956, 5.119, 4.571], [1.971, 2.362, 6.491], [3.357, 9.898, 10.451], [5.721, 0.91, 8.143], [1.283, 0.234, 2.696], [6.693, 9.11, 8.773], [2.051, 1.84, 11.182], [8.733, 4.896, 8.229], [7.644, 9.019, 10.26]], "Hf": [[3.382, 9.593, 5.96], [7.335, 0.011, 9.786], [3.053, 6.383, 11.152], [5.454, 7.73, 7.095], [4.756, 0.42, 4.549], [4.293, 4.3, 2.083], [10.174, 6.453, 9.709], [10.808, 7.741, 5.813], [6.305, 4.903, 4.662], [8.06, 7.04, 5.979], [2.406, 5.787, 6.404], [7.605, 0.083, 3.226], [6.85, 10.765, 6.781], [2.796, 8.007, 8.622], [3.992, 0.904, 10.092], [5.547, 10.162, 0.197], [11.022, 1.719, 6.639], [8.149, 2.244, 8.162]], "W": [[0.08, 1.603, 1.099], [7.357, 6.803, 9.146], [1.357, 4.902, 9.248], [1.194, 8.915, 11.004], [6.564, 4.742, 7.529], [1.843, 5.255, 3.497], [0.605, 3.511, 4.99], [10.034, 10.018, 10.217], [3.591, 3.606, 10.486], [9.44, 5.473, 4.154], [3.535, 3.4, 7.789], [8.788, 8.845, 8.083], [3.505, 3.053, 4.947], [11.416, 10.424, 1.547], [7.091, 4.602, 1.744], [4.333, 7.114, 3.953], [1.995, 8.203, 1.981], [9.416, 5.753, 1.316], [8.632, 2.085, 0.918], [0.584, 10.373, 6.604], [1.547, 1.817, 8.747], [2.674, 11.193, 1.004], [0.537, 6.248, 0.659], [4.984, 7.348, 1.449], [8.763, 3.894, 6.105], [1.709, 3.95, 0.791], [7.574, 7.404, 0.399], [8.118, 4.421, 10.488], [5.185, 7.926, 10.19], [10.579, 3.557, 8.788], [3.684, 0.811, 7.072], [2.179, 2.194, 2.787], [9.165, 8.612, 3.187], [8.53, 10.401, 0.745], [5.93, 2.467, 6.338], [10.076, 1.328, 10.211], [6.036, 2.748, 0.261], [10.914, 5.124, 6.846]]}}, "run_times": ["tight r²SCAN relaxation in our DFT code, 6 runs (98 to 102 atoms): 17 to 44 s each on 16 vCPUs (AMD EPYC, Intel Xeon).", "r²SCAN relaxations in our DFT code at a strain of each sign, 15 runs (98 to 102 atoms): 42 to 183 s each on 16 vCPUs (AMD EPYC, Intel Xeon)."]}